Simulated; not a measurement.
{"material": "amorphous Al₂O₃", "defect": "interstitial Fe", "method": "These results are calculated by density functional theory, in the hybrid HSE06 unless a key names another functional. The film is modelled by 6 periodic cells, with no surface, which were chosen from 8 for a low energy and a wide gap. First the learned potential PET-MAD-S 1.6 quenched them from the melt at about 60 K/ps, with springs to keep hot anions from pairing. r²SCAN then aged each by keeping whichever of over 100 local disturbances lowered it, and r²SCAN+rVV10 relaxed it to zero stress. Plain r²SCAN then relaxed its atoms once more. Each site is a random hollow of a cell. The film only relaxes about the defect, and isn't melted or annealed with it, so an impurity that was there during growth may be bonded otherwise. The search can move the defect by a bond or more, and to another place at each charge. Our plane-wave PAW DFT code relaxed each charge at fixed volume and spin, first in r²SCAN (500 eV) from distorted starts and from the neighbouring charges' structures, and then in HSE06 (450 eV) from the best of those, at the k-point (¼, ¼, ¼), with Γ too for the band edges. Spin–orbit coupling and zero-point motion are left out. Charged cells have Kumagai and Oba's correction, and vertical levels that of Gake et al., both in our own code, with the film's dielectric constants from perturbation theory in r²SCAN, at Γ in one to three of its cells.", "known_error": "In our tests, mostly on vacancies, H and main-group guests in oxides and nitrides, a site's thermodynamic level in HSE06 moved by 0.05 eV in VASP at the same structures (root mean square), by 0.2 in a cell four times as large, and by 0.2 with 60% more starts, which moved a mean of six sites by 0.1. Most hardly moved, and a few by 1 eV or more. Those starts moved HSE06's vertical levels by 0.4 eV, and formation energies in both HSE06 and r²SCAN by 0.2, apart from two sites in Si₃N₄. Where we compared them, HSE06's gaps of such cells lay from about 1.5 eV under measured ones (SiO₂ and AlN) to about 1 over (Nb₂O₅), so whether a level near an edge is in a real film's gap isn't settled.", "check_against_measurements": "In HSE06, eleven vertical levels in amorphous oxides were 0.9 eV from measured absorption, photoemission and detrapping energies (root mean square), which misses our bar of 0.6, though an absorption also has the attraction that these leave out. The error in a change was 1.2 eV, against 2.1 for predicting none. HSE06's thermodynamic levels in two silicate glasses failed against redox potentials in melts: under 80% of pairs were in order, and changes were worse than predicting none. A melt compensates each charge and these cells don't, and the errors follow the defect's charge, by about 1 eV for each unit.", "definitions": "A level is the Fermi level at which two relaxed charges are equal in energy, whatever barrier lies between them. A vertical level keeps the atoms of its first charge, and has no attraction between electron and hole. Each method's edges are its own highest filled and lowest empty levels of the same cell with nothing added. They can be tail states, and they and the film's own traps can lie on the miscoordinated atoms that a fast quench leaves. U is the level at which a charge gains an electron less that at which it loses one. It is given only at sites where every carrier is on or beside the defect, and the spin on the Fe changes in both steps with no bond between anions made or broken, so its mean needn't be the difference of the mean levels. A carrier counts as spread if under about half of it lies in a sphere of 15 atoms' volume. So small a cell can't hold a shallow, hydrogen-like state. A state with no unpaired electron is spin-restricted. Each method has its own state of each charge, which is the lowest that it found, except that one with a spread carrier has to be 0.7 eV lower to count, and one with a carrier trapped elsewhere 0.5 eV. Charges that weren't tried can be lower, as the film itself can trap further carriers. A bond is any contact within 0.45 Å of the covalent radii's sum that no third atom bridges at over 80°. Formation energies have the Fermi level at the method's own valence edge, and exchange atoms with bcc Fe. They leave out what the glass itself gained, where undoing the defect shows a gain. If the Fe held all the change, its formal valence would be the charge. An atom's spin or share is that in its Voronoi cell.", "charges_tried": ["+3", "+2", "+1", "0"], "charges_left_out_as_too_large_for_the_cell": ["+4"], "site": "6 of 6", "place_angstrom": [3.02, 7.42, 2.13], "the_host_cells_atoms_by_number_of_bonds_in_r2scan": {"Al": {"4": 23, "5": 18, "6": 3}, "O": {"2": 2, "3": 60, "4": 4}}, "structure_before_relaxing_made_from_the_r2scan_host": {"lattice_angstrom": [[10.379, -0.126, -0.168], [-0.122, 10.994, 0.298], [-0.164, 0.294, 10.325]], "positions_angstrom": {"Al1": [9.37, 5.5, 9.98], "Al2": [4.65, 4.14, 8.92], "Al3": [6.24, 9.67, 0.53], "Al4": [5.31, 1.0, 8.33], "Al5": [2.15, 4.43, 6.67], "Al6": [9.16, 10.41, 7.39], "Al7": [10.15, 7.38, 1.06], "Al8": [6.72, 7.25, 6.27], "Al9": [5.57, 5.66, 3.26], "Al10": [0.75, 8.6, 6.04], "Al11": [1.83, 10.7, 7.97], "Al12": [3.55, 9.36, 9.43], "Al13": [1.16, 7.33, 8.89], "Al14": [2.05, 1.73, 5.33], "Al15": [7.47, 1.43, 6.8], "Al16": [10.28, 11.08, 3.56], "Al17": [8.65, 8.2, 3.78], "Al18": [3.04, 5.98, 4.01], "Al19": [3.95, 3.55, 1.84], "Al20": [4.0, 6.62, 7.93], "Al21": [2.92, 0.42, 2.65], "Al22": [7.67, 2.97, 0.29], "Al23": [0.22, 1.63, 0.87], "Al24": [8.01, 4.48, 5.14], "Al25": [8.55, 0.62, 9.44], "Al26": [1.61, 8.7, 3.57], "Al27": [1.1, 4.72, 2.21], "Al28": [7.91, 8.29, 9.04], "Al29": [9.87, 2.8, 3.22], "Al30": [7.86, 5.78, 2.03], "Al31": [0.35, 6.05, 4.68], "Al32": [4.38, 8.55, 2.34], "Al33": [7.7, 0.39, 2.15], "Al34": [0.78, 10.07, 10.88], "Al35": [10.03, 5.36, 7.37], "Al36": [4.69, 3.72, 5.64], "Al37": [6.99, 10.04, 4.84], "Al38": [2.98, 2.4, 10.17], "Al39": [3.97, 9.02, 6.15], "Al40": [5.11, 0.81, 4.88], "Al41": [5.52, 6.89, 0.17], "Al42": [7.06, 4.31, 7.69], "Al43": [6.58, 2.65, 3.2], "Al44": [0.52, 2.28, 8.1], "O45": [4.55, 5.19, 4.71], "O46": [7.18, 8.22, 4.81], "O47": [6.41, 8.48, 9.95], "O48": [0.77, 9.97, 4.61], "O49": [6.97, 5.53, 6.29], "O50": [1.69, 1.3, 7.05], "O51": [0.57, 3.09, 1.83], "O52": [8.92, 2.34, 10.09], "O53": [8.6, 4.95, 8.4], "O54": [5.81, 9.51, 2.21], "O55": [10.44, 4.52, 3.46], "O56": [5.61, 1.06, 6.58], "O57": [8.2, 3.13, 3.87], "O58": [7.76, 3.13, 6.46], "O59": [5.17, 9.98, 5.28], "O60": [2.89, 7.78, 8.69], "O61": [2.81, 4.63, 2.67], "O62": [3.76, 3.77, 0.11], "O63": [8.71, 7.18, 10.12], "O64": [7.9, 10.87, 6.22], "O65": [0.64, 3.85, 7.33], "O66": [8.39, 4.48, 0.94], "O67": [7.63, 10.67, 0.83], "O68": [3.2, 5.08, 7.87], "O69": [5.5, 3.97, 2.48], "O70": [1.29, 2.3, 9.73], "O71": [0.74, 8.18, -0.24], "O72": [4.92, 7.58, 6.72], "O73": [1.93, 5.6, 5.42], "O74": [5.42, 2.56, 4.56], "O75": [4.33, 7.06, 3.25], "O76": [9.32, 1.2, 2.35], "O77": [6.41, 3.8, 9.38], "O78": [3.05, 9.62, 2.83], "O79": [6.94, 1.99, 1.59], "O80": [3.31, 0.85, 4.36], "O81": [7.06, 1.18, 8.53], "O82": [4.19, 8.06, 0.6], "O83": [9.46, 1.14, 7.66], "O84": [2.98, 3.16, 5.77], "O85": [8.5, 10.0, 3.59], "O86": [2.47, 8.45, 5.41], "O87": [6.21, 6.28, 1.62], "O88": [0.34, 5.85, 1.19], "O89": [2.14, 10.47, 9.74], "O90": [10.05, 7.63, 4.68], "O91": [1.61, 6.89, 3.4], "O92": [10.93, 8.78, 1.91], "O93": [3.58, 1.74, 1.61], "O94": [5.32, 3.91, 7.24], "O95": [10.02, 11.2, 10.48], "O96": [4.12, 2.17, 8.88], "O97": [3.39, 10.0, 7.56], "O98": [0.5, 5.73, 9.14], "O99": [4.87, 10.58, 9.69], "O100": [1.16, 11.48, 2.37], "O101": [6.63, 0.63, 3.67], "O102": [5.1, 6.08, 9.18], "O103": [7.79, 7.94, 7.4], "O104": [0.53, 7.24, 7.24], "O105": [0.4, 9.88, 7.29], "O106": [7.31, 5.49, 3.72], "O107": [0.53, 1.77, 4.43], "O108": [8.49, 9.93, 8.92], "O109": [8.81, 7.24, 2.33], "O110": [9.52, 5.26, 5.68], "Fe111": [3.02, 7.42, 2.13]}}, "gap_in_hse06_ev": 5.28, "gap_in_r2scan_ev": 4.16, "levels": [{"charges": "+3/+2", "above_valence_edge_in_hse06_ev": 0.47, "below_conduction_edge_in_hse06_ev": 4.8, "above_valence_edge_in_r2scan_ev": -0.04}, {"charges": "+2/+1", "above_valence_edge_in_hse06_ev": 3.39, "below_conduction_edge_in_hse06_ev": 1.89, "above_valence_edge_in_r2scan_ev": 2.23}, {"charges": "+1/0", "above_valence_edge_in_hse06_ev": 4.6, "below_conduction_edge_in_hse06_ev": 0.68, "above_valence_edge_in_r2scan_ev": 3.71}], "vertical_levels": [{"from_charge": "+3", "to_charge": "+2", "above_valence_edge_in_hse06_ev": 1.89, "below_conduction_edge_in_hse06_ev": 3.39}, {"from_charge": "+2", "to_charge": "+3", "above_valence_edge_in_hse06_ev": -0.93, "below_conduction_edge_in_hse06_ev": 6.21, "notes_on_hse06": ["Here it lies within the valence band."]}, {"from_charge": "+2", "to_charge": "+1", "above_valence_edge_in_hse06_ev": 4.67, "below_conduction_edge_in_hse06_ev": 0.61}, {"from_charge": "+1", "to_charge": "+2", "above_valence_edge_in_hse06_ev": 1.87, "below_conduction_edge_in_hse06_ev": 3.41}, {"from_charge": "0", "to_charge": "+1", "above_valence_edge_in_hse06_ev": 2.7, "below_conduction_edge_in_hse06_ev": 2.58}], "u_by_charge_in_hse06_ev": {"+2": 2.91, "+1": 1.21}, "states_in_hse06": [{"charge": "+3", "unpaired_electrons": 5, "carriers": "on or beside the defect", "lowest_of_the_charges_tried_at_fermi_levels": "below 0.47 eV", "formation_energy_in_r2scan_ev": -1.45, "correction_included_in_hse06_ev": 2.75, "bonds_of_the_added_Fe": "O at 1.87, O at 1.99, O at 2.00, O at 2.09, O at 2.12 Å", "atoms_with_most_spin": [{"atom": "Fe111", "spin": 4.27}, {"atom": "O91", "spin": 0.2, "from_the_added_atom_angstrom": 1.9, "bonds": "Al at 1.79, Fe at 1.87, Al at 1.87 Å"}, {"atom": "O71", "spin": 0.14, "from_the_added_atom_angstrom": 2.0, "bonds": "Al at 1.81, Al at 1.96, Fe at 1.99 Å"}, {"atom": "O61", "spin": 0.12, "from_the_added_atom_angstrom": 2.0, "bonds": "Al at 1.76, Al at 1.79, Fe at 2.00 Å"}], "other_minima": [{"uncorrected_energy_over_this_in_hse06_ev": 0.59, "unpaired_electrons": 3}], "unpaired_electrons_tried_in_either_method": [1, 3, 5], "starts": {"HSE06": 2, "r²SCAN": 23}, "largest_force_ev_per_angstrom": 0.036, "relaxed_positions_of_atoms_that_moved_over_0.15_angstrom": {"Al18": [3.2, 6.62, 4.53], "Al19": [3.98, 3.63, 1.67], "Al26": [1.64, 8.85, 3.52], "Al27": [1.06, 4.57, 2.24], "Al31": [0.21, 5.92, 4.81], "Al32": [4.49, 8.65, 2.48], "Al34": [0.89, 10.36, 11.19], "O45": [4.4, 5.26, 4.75], "O61": [2.78, 4.9, 2.06], "O62": [3.78, 3.75, -0.05], "O63": [8.92, 7.32, 10.05], "O71": [1.27, 7.86, 0.13], "O73": [1.86, 5.74, 5.38], "O75": [4.6, 7.29, 3.55], "O82": [4.05, 7.85, 0.78], "O86": [2.61, 8.28, 5.37], "O88": [0.42, 5.91, 1.36], "O90": [10.25, 7.55, 4.54], "O91": [2.11, 7.18, 3.11], "O92": [10.81, 8.84, 1.98], "Fe111": [2.39, 6.71, 1.32]}}, {"charge": "+2", "unpaired_electrons": 4, "carriers": "on or beside the defect", "lowest_of_the_charges_tried_at_fermi_levels": "above 0.47 eV and below 3.39 eV", "formation_energy_in_r2scan_ev": -1.49, "correction_included_in_hse06_ev": 1.38, "bonds_of_the_added_Fe": "O at 2.03, O at 2.08, O at 2.12, O at 2.23, O at 2.41 Å", "atoms_with_most_spin": [{"atom": "Fe111", "spin": 3.72}], "other_minima": [{"uncorrected_energy_over_this_in_hse06_ev": 0.16, "unpaired_electrons": 4}], "unpaired_electrons_tried_in_either_method": [0, 2, 4], "starts": {"HSE06": 2, "r²SCAN": 16}, "largest_force_ev_per_angstrom": 0.037, "relaxed_positions_of_atoms_that_moved_over_0.15_angstrom": {"Al18": [3.13, 6.63, 4.48], "Al19": [3.95, 3.62, 1.7], "Al26": [1.59, 8.86, 3.39], "Al31": [0.2, 5.94, 4.78], "Al32": [4.47, 8.69, 2.44], "O45": [4.4, 5.3, 4.75], "O61": [2.77, 4.83, 2.17], "O71": [1.01, 8.04, -0.06], "O73": [1.84, 5.72, 5.38], "O75": [4.55, 7.29, 3.48], "O82": [4.09, 7.96, 0.72], "O86": [2.64, 8.25, 5.44], "O90": [10.17, 7.56, 4.56], "O91": [1.99, 7.16, 3.16], "O92": [10.77, 8.85, 1.9], "Fe111": [2.49, 6.68, 1.25]}}, {"charge": "+1", "unpaired_electrons": 3, "carriers": "on or beside the defect", "lowest_of_the_charges_tried_at_fermi_levels": "above 3.39 eV and below 4.60 eV", "formation_energy_in_r2scan_ev": 0.74, "correction_included_in_hse06_ev": 0.46, "bonds_of_the_added_Fe": "O at 2.11, O at 2.24, O at 2.27, O at 2.31 Å", "atoms_with_most_spin": [{"atom": "Fe111", "spin": 2.9}], "unpaired_electrons_tried_in_either_method": [1, 3, 5], "starts": {"HSE06": 2, "r²SCAN": 16}, "largest_force_ev_per_angstrom": 0.03, "relaxed_positions_of_atoms_that_moved_over_0.15_angstrom": {"O71": [0.9, 8.15, -0.12], "Fe111": [2.4, 6.93, 1.15]}}, {"charge": "0", "unpaired_electrons": 4, "carriers": "on or beside the defect", "lowest_of_the_charges_tried_at_fermi_levels": "above 4.60 eV", "formation_energy_in_r2scan_ev": 4.45, "bonds_of_the_added_Fe": "O at 2.06, O at 2.08, Al at 2.63 Å", "atoms_with_most_spin": [{"atom": "Fe111", "spin": 3.67}], "other_minima": [{"uncorrected_energy_over_this_in_hse06_ev": 0.2, "unpaired_electrons": 2}, {"uncorrected_energy_over_this_in_hse06_ev": 0.25, "unpaired_electrons": 4}, {"uncorrected_energy_over_this_in_hse06_ev": 0.34, "unpaired_electrons": 2}], "unpaired_electrons_tried_in_either_method": [0, 2, 4], "starts": {"HSE06": 5, "r²SCAN": 19}, "largest_force_ev_per_angstrom": 0.015, "relaxed_positions_of_atoms_that_moved_over_0.15_angstrom": {"Al10": [0.89, 8.49, 6.0], "Al18": [3.19, 6.68, 4.49], "Al19": [4.01, 3.61, 1.71], "Al20": [4.13, 6.7, 8.0], "Al21": [2.88, 0.59, 2.65], "Al26": [1.67, 8.88, 3.31], "Al27": [0.98, 4.55, 2.22], "Al29": [9.76, 2.67, 3.24], "Al31": [0.23, 5.9, 4.79], "Al32": [4.58, 8.87, 2.56], "Al33": [7.51, 0.32, 2.06], "Al34": [0.74, 10.02, 10.71], "Al39": [4.12, 9.06, 6.19], "Al41": [5.28, 6.79, 0.33], "O45": [4.45, 5.35, 4.69], "O48": [0.89, 9.87, 4.58], "O51": [0.35, 3.02, 1.85], "O54": [6.0, 9.84, 2.3], "O60": [3.02, 7.85, 8.8], "O61": [2.69, 4.49, 2.39], "O68": [3.2, 5.26, 7.78], "O72": [5.05, 7.65, 6.79], "O73": [1.87, 5.72, 5.35], "O75": [4.65, 7.45, 3.57], "O76": [9.2, 1.08, 2.39], "O78": [3.14, 9.84, 2.86], "O82": [4.35, 8.52, 0.78], "O85": [8.62, 9.92, 3.71], "O86": [2.7, 8.23, 5.51], "O87": [6.3, 6.46, 1.71], "O90": [10.19, 7.51, 4.64], "O91": [2.09, 7.18, 3.16], "O103": [7.91, 7.82, 7.46], "Fe111": [2.97, 6.32, 1.49]}}]}